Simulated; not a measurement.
{"film": "amorphous Ga–Zn oxide (Ga:Zn = 5:1)", "defect": "one added H", "method": "Plane-wave PAW DFT in VASP 6.6.1, with the potentials In_d, Ga_d_GW, Zn, O and H, at 450 eV, in a periodic amorphous cell of about 72 metal atoms, made self-consistent at the one k-point (¼, ¼, ¼). Each run begins with a rough one in PBEsol, which in a charged cell gives a BRMIX warning, as it starts from neutral atoms. Every run is a single point at a structure that r²SCAN relaxed in our DFT code, in a cell that a learned potential had quenched. A defect's structure is a minimum from a search about one site. It needn't be the lowest there, nor its charge the stable one. The cell has one defect for about 100 O, and a uniform background cancels any charge. Its O are matched to the perfect film's by the least movement, which also names any vacant site, and a distance from the defect is from the nearest of that site and its H. r²SCAN and LAK are meta-GGAs, and HSE06 is a screened hybrid. A shift is a core electron's binding energy, as XPS sees it, less its element's mean in the perfect cell. An initial-state shift has no hole, and is that of the depth of r²SCAN's 1s level, for the metals too. A shift with the hole comes from the cost in total energy of taking an electron from one atom's O 1s, In 3d, Ga 2p or Zn 2p shell and out of the cell, while the valence electrons relax, without spin, and the atoms and the other core electrons are held. That cost less the 1s level's depth is set against its mean over eight O, or two atoms of that metal, drawn at random from the perfect cell, and the difference is added to the initial-state shift. A defect's cell is aligned with the perfect one on the levels of the half of the atoms that lie furthest from the defect. The atoms described are any hydroxyl's O, the nearest metal to any H on metal and, where electrons are trapped, the nearby metal or pair of metals whose spheres gain most s electrons in r²SCAN. Beside an H, those must also match the metals that hold the electrons in our DFT code. If that leaves no O or no metal, the most changed one is added, which is that within 4 Å whose 1s level the defect moves most, up or down. In, Ga and Zn count as bonded to O within 2.65, 2.35 and 2.5 Å, and to H within 2.45, 2.2 and 2.25, and H to O within 1.3.", "film's_making": "The film is modelled by 8 cubic, periodic and stoichiometric cells of 174 atoms, with no surface and no hydrogen of their own. A learned potential cooled each from a melt, at 10 K/ps from 1,900 to 700 K, at no pressure. r²SCAN relaxed the cells to zero pressure, though a cube keeps a shear stress of about 1 GPa, and aged them: it put a vacancy (neutral, and +2) or a proton at each O, or a hydride beside each metal atom, relaxed, undid that and relaxed again, and kept any form that was over 0.04 eV lower with no O–O or metal–metal bond. A wider search can still find lower ones. A sputtered or ALD film isn't made so, and its structure may differ.", "known_errors": "An initial-state shift can have the wrong sign beside a defect: in our first 450 or so defects, r²SCAN's hole added 0.4 to 1.0 eV at a hydroxyl, and took 0.3 to 1.0 eV from a metal with trapped electrons, 0.2 ± 0.1 from a hydride's metal and 0.1 ± 0.2 from an O beside a vacancy. Beside a charged defect that was alone, with no free carriers, the shifts would be roughly 0.2 eV higher for each positive charge and lower for each negative one, which can be 100% of them, and that isn't added. The few drawn atoms leave the zero of the shifts with a hole unsure by about 0.04 eV, or 8% of a shift of 0.5 eV. In five defects' cells, a cutoff of 600 eV or four k-points moved r²SCAN's shifts by at most 0.01 eV, or 2% of their mean size. Between gases, such shifts were within about 5% of those of PySCF with all electrons, though each metal had only two or three gases. No larger cell was tried, and no second code has repeated a film.", "lab_check": "Against hydroxyls' measured O 1s shifts in eight crystalline hydroxides and oxyhydroxides, r²SCAN's were 14% (0.16 eV) off on average, mostly too small, which passes our bar of 25%. LAK's and HSE06's were 12% off. In amorphous InGaZnO₄, ZnGa₂O₄ and ZnAl₂O₄, seven separations of O 1s from a metal's line, less the same in that metal's own oxide, were 92% (0.23 eV) off in r²SCAN, which misses that bar, though the sources themselves scatter by 0.1 to 0.3 eV. The shifts of metal–metal bonds in GaSe and InSe had the right sign and were 33% too small, but are too few for a test. No shift at a vacancy or a hydride was checked.", "series": "XPS shifts: added H atoms in amorphous Ga–Zn oxide (Ga:Zn = 5:1)", "cell": {"name": "cell 7, site 171", "atoms_with_no_defect": "Ga60 Zn12 O102", "side_Å": 12.86, "film's_density_g/cm³": 5.2}, "charge": "−1", "hydrogen_is": "a hydroxyl", "atoms_within_4_Å_of_the_defect_or_described_below,_by_their_numbers_in_this_cell,_xyz_in_Å": "H 174: 0.00 0.00 0.00; O 142: -0.22 -0.23 0.95; O 171: -0.23 0.48 -1.59; Zn 65: -2.16 -0.55 0.30; Ga 35: 0.07 1.41 2.19; Ga 24: 1.22 1.58 -1.89; Ga 52: -0.15 -1.08 -2.53; O 112: -0.65 2.58 0.83; O 88: 2.19 -1.59 1.01; Ga 3: 0.74 -1.74 2.20; O 83: 2.58 0.48 -1.25; Zn 62: 2.87 0.30 0.68; O 85: 1.93 1.43 1.94; O 95: 0.86 -2.43 -1.84; O 157: 0.02 -0.45 3.33; O 111: -3.18 1.11 0.20; Ga 20: 2.26 -2.52 -0.64; Ga 44: -2.10 -2.64 -0.80; O 96: -1.78 1.34 2.67; O 145: -1.88 -1.89 -2.59; O 91: -0.31 -3.23 1.84; O 116: 1.49 3.23 -1.18; Ga 21: -1.91 -0.36 3.32; Ga 16: 0.29 3.89 0.05; Ga 12: -2.43 2.73 1.49", "about_this_form": ["Its H is bonded as at charge +1, and metals nearby trap the two further electrons. Except in Ga-rich films with no In, such forms nearly always lie over their site's form at +1 in HSE06, even with the Fermi level at the conduction edge.", "The film doesn't go back once this defect is undone, so its changes include a lasting rearrangement."], "atoms": [{"line": "O 1s of atom 142", "is": "a hydroxyl's O", "neighbours_(and_how_many_O_each_metal_has)": "Ga at 2.08 Å (6 O), Zn at 2.08 Å (3 O), Ga at 2.18 Å (5 O); H at 0.997 Å", "from_the_defect_Å": 1.0, "in_the_perfect_film": "Ga at 1.84 Å (4 O), Zn at 1.99 Å (4 O), Ga at 2.07 Å (6 O)", "moved_from_there_Å": 1.79, "initial-state_shift_in_r²SCAN_eV": 0.16, "of_which_the_change_from_the_perfect_film_eV": 0.48, "shift_with_the_hole_eV": {"r²SCAN": 0.32, "LAK": 0.42, "HSE06": 0.3}}, {"line": "Ga 2p of atom 44", "is": "a metal with a share of the trapped electrons", "neighbours": "O at 1.88, 1.91 and 1.96 Å; nearest metal Zn at 2.36 Å", "from_the_defect_Å": 3.47, "in_the_perfect_film": "O at 1.84, 1.87, 1.88 and 1.90 Å; nearest metal Ga at 2.96 Å", "moved_from_there_Å": 0.25, "s_electrons_gained_in_r²SCAN": 0.15, "initial-state_shift_in_r²SCAN_eV": -0.22, "of_which_the_change_from_the_perfect_film_eV": -0.44, "shift_with_the_hole_eV": {"r²SCAN": -0.54, "LAK": -0.59, "HSE06": -0.6}}, {"line": "Zn 2p of atom 65", "is": "a metal with a share of the trapped electrons", "neighbours": "O at 1.95, 2.08 and 2.39 Å; nearest metal Ga at 2.36 Å", "from_the_defect_Å": 2.25, "in_the_perfect_film": "O at 1.93, 1.96, 1.99 and 2.09 Å; nearest metal Ga at 2.84 Å", "moved_from_there_Å": 1.21, "s_electrons_gained_in_r²SCAN": 0.13, "initial-state_shift_in_r²SCAN_eV": 0.89, "of_which_the_change_from_the_perfect_film_eV": 0.88, "shift_with_the_hole_eV": {"r²SCAN": 0.27, "LAK": 0.26, "HSE06": 0.21}}], "other_atoms_within_4_Å": {"columns": "the atom (and its neighbours), its distance from the defect in Å, its initial-state shift in r²SCAN, and the change in that from the perfect film, in eV", "rows": ["O 171 (Ga2, was Ga2Zn) 1.68 -0.44 -0.70", "Ga 35 (6 O, was 5 O) 2.61 -0.25 -0.31", "Ga 24 (4 O) 2.75 -0.28 -0.35", "Ga 52 (4 O) 2.75 -0.09 -0.32", "O 112 (Ga3) 2.79 -0.50 -0.16", "O 88 (Ga3Zn, was Ga2Zn) 2.89 0.67 0.50", "Ga 3 (5 O, was 4 O) 2.90 0.42 0.27", "O 83 (Ga2Zn) 2.91 -0.10 0.03", "Zn 62 (4 O) 2.97 -0.14 0.10", "O 85 (Ga2Zn) 3.09 -0.10 -0.05", "O 95 (Ga2Zn) 3.17 -0.10 -0.13", "O 157 (Ga4, was Ga3) 3.36 0.30 0.62", "O 111 (Ga3Zn) 3.37 0.04 0.10", "Ga 20 (4 O) 3.44 0.23 0.17", "O 96 (Ga3, was Ga3Zn) 3.48 -0.91 -0.58", "O 145 (Ga3) 3.71 0.29 -0.36", "O 91 (Ga3) 3.73 0.56 -0.18", "O 116 (Ga2Zn) 3.74 -0.35 -0.28", "Ga 21 (5 O, was 6 O) 3.85 -0.02 0.32", "Ga 16 (4 O, was 5 O) 3.90 -0.44 -0.39", "Ga 12 (6 O) 3.94 -0.65 -0.34"]}, "initial-state_shifts_in_r²SCAN_of_the_cell's_101_O_other_than_a_hydroxyl's": {"mean_change_from_the_perfect_film_of_the_12_within_4_Å_eV": -0.1, "greatest_eV": {"here": 0.8, "at_the_same_sites_in_the_perfect_film": 0.88}, "number_over_+0.8_eV": {"here": 1, "at_the_same_sites_in_the_perfect_film": 3}}, "rough_addition_to_the_shifts_beside_the_defect_if_it_were_alone,_with_no_background_or_free_carriers,_as_a_point_charge_in_the_film's_calculated_static_permittivity_eV": -0.24, "mean_seconds_for_one_hole_on_16_vCPUs,_with_the_last_two_starting_from_r²SCAN's_orbitals": {"the start in PBEsol": 338, "r²SCAN": 461, "LAK": 443, "HSE06": 4398}, "run_times": ["r²SCAN ground state, with core levels and field gradients, in VASP, 2 runs (174 to 175 atoms): 768 to 826 s each on 16 vCPUs (AMD EPYC).", "single points with a core hole in r²SCAN, then LAK, then HSE06, in VASP, 3 runs (175 atoms): 4,725 to 7,037 s each on 16 vCPUs (AMD EPYC).", "LAK ground state, with core levels and field gradients, in VASP (175 atoms): 412 s on 16 vCPUs (AMD EPYC).", "HSE06 ground state, with core levels and field gradients, in VASP (175 atoms): 3,373 s on 16 vCPUs (Intel Xeon)."]}